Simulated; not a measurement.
{"formula": "AsSeS", "space_group": "P2_1", "property": "large polarons", "method": {"name": "r²SCAN+rVV10, by Fröhlich's model and Feynman's solution of it, from the band masses, the Born charges and the vibrations at Γ, with the response to a field in r²SCAN", "program": "dft", "known_error": "In our tests on six simple semiconductors and halides, the electrons' coupling lay within 20% of the value that follows from measurements in five (listed by Devreese, arXiv:cond-mat/0004497) and was half of it in CuCl (whose measured phonon we took from memory), and holes, edges of d or f bands and compounds of Pb, Bi or Po weren't tested."}, "notes": ["Spin–orbit coupling is left out. Where an edge is made of the levels of As or Se, other than s levels, it can change that carrier's mass severalfold, and the other values change with the mass.", "Masses are in electron masses, at the polar phonons' energy from each band edge, and α is the Fröhlich coupling. The model leaves out short-range forces, which can trap a carrier whatever its α.", "Here k is in the reciprocal vectors of the cell that is given.", "The remaining notes are on the crystal's structure and ground state.", "The gap in r²SCAN+rVV10 is typically 20 to 30% too narrow, by our tests."], "caution": "Some of these results are doubtful; see the notes after them.", "structure": {"cell": {"a": 6.556, "b": 7.584, "c": 6.626, "beta": 103.28}, "sites": [["As", "2a", 0.2211, 0, 0.3052], ["As", "2a", 0.2375, 0.5078, 0.1132], ["Se", "2a", 0.1043, 0.4035, 0.6061], ["Se", "2a", 0.3041, 0.6287, 0.7955], ["S", "2a", 0.1144, 0.0592, 0.9633], ["S", "2a", 0.3796, 0.7331, 0.324]], "relaxed_in": "r²SCAN+rVV10", "starting_structure": "a calculated one from the Alexandria database"}, "values": {"electron_frohlich_coupling": null, "electron_polaron_binding_meV": null, "electron_polaron_mass_m_e": null, "hole_frohlich_coupling": null, "hole_polaron_binding_meV": null, "hole_polaron_mass_m_e": null, "mean_longitudinal_polar_phonon_meV": null}, "ground_state": {"method": "r²SCAN+rVV10", "program": "dft", "energy_above_hull_meV_per_atom": 82, "magnetic_order": "none"}, "notes_on_the_results": {"notes": ["A polar vibration is so soft that the coupling depends on small errors in the forces. The lowest polar one lies at 30 cm⁻¹, and its kinetic energy is 60% Se and 30% As. Adding (2.5 meV)² to the square of each vibration's energy changes the coupling by more than our limit of 8%.", "ε∞ is 6.71 and ε₀ is 8.43, and 1/ε∞ − 1/ε₀, as a mean over directions, is 0.0301. The longitudinal polar modes that screen most lie between 5 and 45 meV. One mean stands for them only roughly. Of all this, only ε∞ counts as a value.", "Electrons, at the zone-boundary point k = (0.5, 0, −0.5): the conductivity mass is 0.71, and α uses ⟨√m⟩² = 0.78. Summed over the polar modes, α is 0.82, and with a mean phonon of 18 meV the length √(ħ/2mω) is 16.4 Å. The polaron is bound by 14.9 meV, and its mass is 0.83. By direction and band, the masses run from about 0.38 to 1.2 or more, so one mass stands for them only roughly. None of these numbers for the electrons counts as a value, since they rest on that soft vibration, and since in r²SCAN+rVV10 another valley at a point near k = (0.4, 0.24, 0.35), or a flat stretch of the band, lies within 0.05 eV of their edge, and the model leaves that out.", "Holes, at a point near k = (0, 0.35, 0): the conductivity mass is 0.88, and α uses ⟨√m⟩² = 1.0. Summed over the polar modes, α is 0.90, and with a mean phonon of 18 meV the length √(ħ/2mω) is 14.3 Å. The polaron is bound by 16.9 meV, and its mass is 1.1. With the band's anisotropy, the coupling is taken to add to the polaron's mass as α = 1.06 would in a round band. By direction and band, the masses run from about 0.45 to 1.8 or more, so one mass stands for them only roughly. None of these numbers for the holes counts as a value, since they rest on that soft vibration.", "With so narrow a calculated gap, ε∞ and a light band's mass can be far off, and the polarons' values with them.", "The remaining notes are on the crystal's structure and ground state.", "The crystal's relaxation moved far from the starting structure."]}, "run_times": {"this_property": ["r²SCAN+rVV10 finite-difference Γ-point phonons with their ground state (12 atoms, 48 k-points): 3.0 min on 16 vCPUs (AMD EPYC).", "r²SCAN DFPT permittivity and Born charges with their ground state (12 atoms, 48 k-points, further k-points of its own for the field's response): 50 s on 16 vCPUs (AMD EPYC).", "r²SCAN+rVV10 single point with band energies, 2 runs (12 atoms, 36 k-points): 19 s (bands at 196 k-points) and 21 s (bands at 105 k-points) on 16 vCPUs (AMD EPYC).", "r²SCAN+rVV10 single point with band energies (12 atoms, 36 k-points, bands at 15 k-points): 19 s on 4 vCPUs (AMD EPYC).", "Together these used 73 vCPU-minutes."]}}